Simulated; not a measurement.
{"formula": "PdPt5B3", "space_group": "C2/m", "property": "orbital make-up of the electronic states", "method": {"name": "r²SCAN, with Löwdin's projections of the states", "program": "our DFT code", "known_error": "In our tests on 61 crystals, our DFT code and VASP agreed within 0.05 eV on a centre and 1 point on a share nine times in ten, but another choice of orbitals often changes a share by 10 to 60% of itself, and typically moves a centre by 0.1 eV, or by 0.3 for an early metal's d and 0.7 for a metal's p."}, "notes": ["Our DFT code projects the states on free atoms' orbitals, made orthogonal by Löwdin's method, and our own script averages over energy, so counts and shares are approximate.", "A shell's centre is the mean energy of the middle 80% of its filled states, over all its element's atoms, and its marks are the means around their 10% and 90% points. Its count includes its share of the bonds, so a formally empty shell has one too.", "Energies are from the Fermi level, and states are counted down to −12 eV, or −17 for B 2p. A shell may have gaps between its marks, so its centre is a mean and needn't be a level. Weight in a distant band can pull a mark far out, and the centre too.", "Densities of states are of both spins, and are converged to about 5%, except beside narrow peaks and in dips. Those at the Fermi level are averaged over about 0.1 eV, so beside a steep edge they take in its tail.", "The rest of the states lies in shells that aren't named, such as most elements' outer s, or in no orbital, as between the atoms. Most metals' empty p shells aren't projected on, so their neighbours' counts and shares take in part of that weight.", "These states are calculated without spin–orbit coupling, which would split Pt 5d."], "structure": {"cell": {"a": 7.111, "b": 7.013, "c": 9.613, "beta": 90.58}, "sites": [["Pd", "4i", 0.2061, 0, 0.1689], ["Pt", "4g", 0, 0.3011, 0], ["Pt", "4i", 0.1901, 0, 0.8358], ["Pt", "4i", 0.1989, 0, 0.4972], ["Pt", "8j", 0.0161, 0.3013, 0.3321], ["B", "2a", 0, 0, 0], ["B", "2d", 0, 0.5, 0.5], ["B", "4i", 0.0061, 0, 0.6651], ["B", "4i", 0.4916, 0, 0.8341]], "relaxed_in": "r²SCAN", "starting_structure": "a calculated one from the Alexandria database"}, "values": {"filled_shells": {"Pd 4d": {"electrons_per_atom": 9.2, "centre_eV": -3.38, "lower_mark_eV": -6.1, "upper_mark_eV": -1.7}, "Pt 5d": {"electrons_per_atom": 8.9, "centre_eV": -3.9, "lower_mark_eV": -7.0, "upper_mark_eV": -1.7}, "B 2p": {"electrons_per_atom": 2.5, "centre_eV": -5.65, "lower_mark_eV": -7.8, "upper_mark_eV": -1.8}}, "states_at_the_fermi_level_per_eV_per_atom": 0.3, "mean_states_per_eV_per_atom_in_ranges_from_the_fermi_level": {"−1.5 to 0 eV": 0.36, "−0.3 to 0 eV": 0.28, "0 to 0.3 eV": 0.32, "0 to 1.5 eV": 0.26}, "shares_at_the_fermi_level_percent": {"Pt 5d": 47, "B 2p": 21, "Pd 4d": 9, "the rest": 24}, "states_at_the_fermi_level_per_eV_per_atom_of_its_element": {"Pd 4d": 0.23, "Pt 5d": 0.25, "B 2p": 0.19}}, "ground_state": {"method": "r²SCAN", "program": "our DFT code", "energy_above_hull_meV_per_atom": 54, "magnetic_order": "none"}, "notes_on_the_results": {"notes": ["Within 1.5 eV of the Fermi level the density of states, per eV and atom and averaged over about 0.1 eV, is highest (0.93) at −1.35 eV. Within 1.5 eV of the Fermi level it is lowest (0.12) at +1.25 eV."]}, "run_times": {"this_property": ["Our DFT code, r²SCAN single point with density of states (18 atoms, 196 k-points, 1,183-point k-mesh for the density of states): 50 s on 16 vCPUs (AMD EPYC)."]}}